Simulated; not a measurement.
{"formula": "OsAs2", "space_group": "Pnnm", "property": "band gap under pressure", "method": {"name": "r²SCAN, from cells of slightly less and more volume with the shape and atoms relaxed, at 0 K", "program": "dft", "known_error": "In our tests of r²SCAN on nine mostly stiff crystals without moments, the gap's dE/d ln V was on average 1.0 eV from the measured one and its dE/dP 7 meV per GPa, though a soft crystal's error per GPa can be many times that."}, "notes": ["The slopes leave out spin–orbit coupling, which can change them."], "caution": "Some of these results are doubtful; see the notes after them.", "values": {"gap_slope_with_pressure_meV_per_GPa": 5.0, "gap_slope_with_log_volume_eV": -0.89, "least_direct_gap_slope_with_log_volume_eV": -1.41, "hydrostatic_bulk_modulus_GPa": 178}, "structure": {"cell": {"a": 5.42, "b": 6.208, "c": 3.041}, "sites": [["Os", "2a", 0, 0, 0], ["As", "4g", 0.171, 0.3664, 0]], "relaxed_in": "r²SCAN", "starting_structure": "a measured one from the Crystallography Open Database"}, "ground_state": {"method": "r²SCAN", "program": "dft", "energy_above_hull_meV_per_atom": 0, "band_gap_eV": 0.8, "band_gap_with_spin_orbit_eV": 0.77, "magnetic_order": "none"}, "notes_on_the_results": {"notes": ["With 2% less and more volume (steps of 0.02 in ln V), and the shape and atoms relaxed, the pressure changes by +3.72 and −3.38 GPa, which is a bulk modulus of 178 GPa. Each 1% of volume changes a by 0.25%, b by 0.28% and c by 0.47%.", "The r²SCAN gap changes by +17 meV when squeezed and by −18 meV when stretched, so dE/d ln V is −0.89 eV and dE/dP is 5.0 meV per GPa.", "The least direct gap changes by +28 meV when squeezed and by −28 meV when stretched, so its dE/d ln V is −1.41 eV and its dE/dP is 7.9 meV per GPa.", "A slope of under 1 eV in the volume is within the method's error, so even its sign is unsure.", "The remaining notes are on the crystal's structure and ground state.", "At its size, the gap in r²SCAN is typically 20 to 40% too narrow, by our tests, and can be under half the real one."]}, "run_times": {"this_property": ["r²SCAN relaxation in a fixed cell, 6 runs (6 atoms, 360 k-points): from 11 s (2 steps) to 20 s (3 steps) on 4 vCPUs (AMD EPYC), summing to 91 s.", "r²SCAN single point with band energies, 3 runs (6 atoms, 224 k-points, bands at 72 k-points): 10 to 12 s each on 4 vCPUs (AMD EPYC), summing to 34 s.", "Together these used 8.3 vCPU-minutes."]}}